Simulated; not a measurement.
{"formula": "NpH2F4", "space_group": "P2/m", "property": "Mössbauer parameters", "of": {"nucleus": "237Np"}, "method": {"name": "r²SCAN+rVV10", "program": "dft", "known_error": "In our tests its isomer shifts missed 6 measured ones by 6 mm/s on average, of a range of 92."}, "notes": ["The parameters are for atoms at rest. They are calculated with harder PAW data than usual. Velocities are for the γ ray of 59.54 keV. The coupling is eQVzz, for the ground level's tabulated quadrupole moment Q of +3886 mb (Stone, IAEA, INDC(NDS)-0833, 2021).", "The isomer shift is against NpAl₂, from the density at the nucleus by a straight line that is fitted to the measured shifts of 6 sites. So few sites, of which only one is in a metal, make the known error itself unsure. The one of Np(VI) was missed by 16 mm/s when it was left out of the fit. We haven't compared this nucleus's calculated couplings with measured ones.", "Spin–orbit coupling is left out, which can move the gradients at and beside Np. In our tests it moved some heavy elements' by next to nothing, and Bi's in Bi₂Se₃ by over half.", "The gradients are those of the magnetic state, whose order, uneven filling of the orbitals or slight distortion can give a site a gradient or an asymmetry that the structure's symmetry forbids.", "The remaining notes are on the crystal's structure and ground state.", "A partly filled 5f shell has several states in r²SCAN, and a calculation can end in one that is up to 0.1 eV per atom above the lowest, with another gap and another ranking of the magnetic orders.", "The ground state's moments on neptunium are the spins alone, without the orbital moments that spin–orbit coupling brings. The real moments on neptunium, and their order, may be quite different, or they may vanish.", "r²SCAN puts the filled 5f levels of neptunium too high and the empty ones too low, so the real gap may be much wider than r²SCAN's, as it was by 1.5 to 2 eV in our tests of three dioxides.", "With spin–orbit coupling a gap in r²SCAN+rVV10 is usually too narrow, so it needn't be nearer the real one than the gap without.", "r²SCAN+rVV10 can choose the wrong magnetic order, or give one to a crystal that really has none."], "caution": "The crystal's structure or ground state is in some doubt; see the notes after the results.", "values": {"sites": {"Np": {"isomer_shift_mm_per_s": -4, "quadrupole_coupling_mm_per_s": null}}}, "structure": {"cell": {"a": 3.854, "b": 3.82, "c": 7.188, "beta": 93.77}, "sites": [["Np", "1a", 0, 0, 0], ["H", "2n", 0.4582, 0.5, 0.5452], ["F", "2m", 0.5029, 0, 0.8311], ["F", "2n", -0.0289, 0.5, 0.169]], "relaxed_in": "r²SCAN+rVV10", "starting_structure": "a calculated one from the Alexandria database"}, "ground_state": {"method": "r²SCAN+rVV10", "program": "dft", "energy_above_hull_meV_per_atom": 113, "magnetic_order": "ferromagnetic", "kind_of_order_is_decided_in_this_method": false}, "notes_on_the_results": {"notes": ["At Np the calculation gives a quadrupole coupling eQVzz of +39.49 mm/s, from Vzz = +20.2 at 69° to its shortest bond (to F) and η = 0.15, with Vzz in 10²¹ V/m².", "No quadrupole coupling is given as a value, since the f shell may be partly filled, and this calculation can't be relied on for which of its orbitals are filled.", "No hyperfine field is given, since at Np it usually comes mostly from the 5f electrons' orbital moment, which needs spin–orbit coupling.", "The remaining notes are on the crystal's structure and ground state.", "The magnetic order is undecided, since the lowest states are too close to rank with confidence."]}, "run_times": {"this_property": ["r²SCAN+rVV10 single point with electric field gradients (7 atoms, 448 k-points, spin-polarised, 800 eV cutoff): 58 s on 16 vCPUs (Intel Xeon)."]}}